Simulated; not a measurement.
{"formula": "Ti4NiAg", "space_group": "P4/mmm", "property": "magnetic ground state among collinear orders", "method": {"name": "r²SCAN", "program": "dft", "known_error": "On metals of V to Ni other than oxides and halides in our tests, it told rightly whether a magnet has a net moment or is an antiferromagnet in 82 of 96, made strong magnets' net moments 14% too large on average, and gave moments to 13 of 22 that have no magnetic order. Its competing phases and elements may have used any of our builds. Put on one zero, their energies agreed within 0.13 meV per atom in nine of ten, but about one magnetic run in fifty ended in another state."}, "notes": ["The moments are spins alone, and a site's is that within a sphere whose radius is about 0.4 of its atom's shortest bond.", "A label such as Ti1 counts that element's sites, in the structure's order.", "Plain r²SCAN's moments in the antiferromagnetic metals that we tested were about right where the measured ones are large, but 1 to 2 μB too high where those are about 2 μB or less. Plain r²SCAN also gives moments, small or large, to many metals that have no magnetic order."], "caution": "Some of these results are doubtful; see the notes after them.", "values": {"magnetic_order": "antiferromagnetic", "kind_of_order_is_decided_in_this_method": false, "net_moment_μB_per_formula_unit": 0.0, "site_moments_μB": {"Ti1": [0.21, -0.21], "Ni": [0.28, -0.28]}, "list_of_orders": [{"order": "the ground state's order (spins opposed in all of the Ti1–Ti1 pairs at 2.97 Å and all of the Ni–Ni pairs at 2.97 Å)", "energy_meV_per_magnetic_atom": -2.2}, {"order": "spins opposed in all of the Ni–Ni pairs at 2.97 Å (0.1 μB on Ti)", "energy_meV_per_magnetic_atom": -1.4}, {"order": "no moments", "energy_meV_per_magnetic_atom": 0}]}, "structure": {"cell": {"a": 2.965, "c": 10.784}, "sites": [["Ti", "2g", 0, 0, 0.3137], ["Ti", "2h", 0.5, 0.5, 0.143], ["Ni", "1a", 0, 0, 0], ["Ag", "1d", 0.5, 0.5, 0.5]], "relaxed_in": "r²SCAN", "starting_structure": "a calculated one, made by putting other elements into a structure from the Materials Project or the Crystallography Open Database and relaxing it with the learned potential PET-OMat"}, "ground_state": {"method": "r²SCAN", "program": "dft", "energy_above_hull_meV_per_atom": 0}, "notes_on_the_results": {"notes": ["By their coarse meshes of k-points, the list's energies can be several meV off.", "The magnetic order is undecided, since the lowest states are too close to rank with confidence. The values are for one of them. Spins are opposed in all of the Ni–Ni pairs at 2.97 Å and in all of the Ti1–Ti1 pairs at 2.97 Å. The spins form alternating (110) layers, 2.1 Å apart. Only some starts reach its moments, and DFT often gives such a metal moments that the real one lacks, so this one's may not be real.", "This is the lowest state found from eight collinear starts. The list's distances and energies, per magnetic atom, are from rougher runs with fewer k-points, on the structure relaxed from parallel spins. With the two compared states relaxed and with the full k-points, this state lies 1.3 meV per magnetic atom below the state without moments. The atoms that count as magnetic here are half of the Ti and all of the Ni."]}}